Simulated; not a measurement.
{"subject": "Segregation of P in place of Sc to the coincidence interface of Al3Sc(111) with N-terminated wurtzite AlN(000-1)", "series": ["Guests in place of Sc at the coincidence interface of Al3Sc(111) with N-terminated wurtzite AlN(000-1), in which the guest changes", "P in place of Sc at the interfaces of Al3Sc (L12), in which the other material or the faces that meet changes"], "method": "Plane-wave PAW r²SCAN, at a cutoff of 510 eV, with no spin–orbit coupling, zero-point energy or entropy. The periodic cell has 212 sites and one guest for every 1.16 nm² of the interface, 11.6 Å from its images. Its size is fixed, and its second interface, whose atoms are held, is 16.5 Å away across the Al3Sc. The learned potential PET-MAD proposed forms at the interface from 50 starts. r²SCAN relaxed 7 of those forms, mostly the likeliest to be lowest. The perfect crystal, in a cell of 108 sites, was searched likewise. Throughout, the perfect crystal included, the guest replaces one Sc atom. It may prefer another sort of site, which isn't compared here. A guest beside a vacancy wasn't tried, and a large one may lie lower there. Nor was it tried on the sites of the AlN or inside that, where it may lie lower. Relaxations ran to 0.015 eV/Å, looser than the program's default, on 4 k-points with a Gaussian smearing of 0.25 eV. Each energy is a single point on 20 k-points, at a smearing of 0.15 eV, with a search for lower electronic states, extrapolated to no smearing. In those the program solves a few k-points and interpolates to the rest, which isn't its default, and the search's trials take a coarser mesh. The other cells' meshes are about as dense. The other methods are such single points on r²SCAN's lowest structures, scaled to their own volume of Al3Sc: PBEsol (480 eV, lengths × 0.9961) and RPBE (480 eV, lengths × 1.0128). Neighbours are an element's atoms up to 1.25 times as far as its nearest. A Bader charge is left out where the program warned that the basins are ill-defined. A segregation energy is a form's energy less that of the guest's lowest form in the perfect crystal, so a negative one means that the interface binds it. Whether the guest would dissolve or precipitate isn't tested.", "known_errors": "In our tests on 6 cases at interfaces, twice the area moved the lowest segregation energy by 0.04 eV on average (8% of the mean size, and at most 0.11 eV), and the change in the work of separation by 0.07 eV on average (8% of the mean size, and at most 0.18 eV). Harder searches on other potentials found a form over 0.05 eV lower, in the bulk or at the interface, in none of 20 random cases, and on the faces in 4 of 20. None of those tests had a compound wire or SiO2. ", "lab_check": "Too few measurements could be compared to pass or fail our segregation energies at interfaces. Against the only one, a loosely measured enthalpy at Al's interface with Al₂O₃, r²SCAN bound the guest too weakly, by 57% of the measured size.", "clean_interface": {"method": "r²SCAN", "surface_cells_of_wire_and_partner": [4, 13], "angle_between_their_shortest_lattice_vectors_deg": 13.9, "wire_strain_percent": 0, "partner_principal_strains_percent": [3.2, 3.2], "wire_thickness_A": 16.5, "partner_thickness_A": 10.2, "wire_atoms_in_a_full_layer": 16, "wire_atoms_added_at_the_interface": 12, "wires_outer_layers": [{"atoms": 13, "spacing_from_the_partners_first_layer_A": 1.99}], "pairs_across_the_interface": {"Al-Al": {"shortest_A": 2.93}, "Al-N": {"shortest_A": 1.93, "within_2.3_A": {"pairs_per_nm2": 7.8, "mean_A": 1.95}}, "Sc-Al": {"shortest_A": 3.04, "within_3.49_A": {"pairs_per_nm2": 10.4, "mean_A": 3.22}}, "Sc-N": {"shortest_A": 2.09, "within_2.89_A": {"pairs_per_nm2": 3.5, "mean_A": 2.11}}}, "work_of_separation_J_m2": 3.52, "parted_face": "The faces keep the interface's own arrangement or number of atoms, so they aren't both perfect.", "work_of_adhesion_against_a_perfect_face_J_m2": 3.15, "work_of_parting_one_layer_within_the_wire_J_m2": 1.97, "found_by": "learned potentials' searches over translations and the number of the wire's formula units, with the lowest forms relaxed in r²SCAN. The orientation and termination were chosen, and the interface was kept sharp.", "antisites": "Unlike atoms of the wire have changed places beside the clean interface, so some may lie on the other element's sites. Sites here are named by their atoms in the clean cell. So a guest or vacancy in such an atom's place is really on the other sublattice, and its binding includes that antisite's removal, while the other element in its place restores the crystal's order."}, "in_the_perfect_crystal": [{"form": "in place of Sc", "r²SCAN": {"site_without_the_guest": {"neighbours": "12 Al at a mean 2.89 Å", "Voronoi_volume_A3": 17.1}, "guest_off_that_site_A": 1.06, "guest_to_neighbours_A": {"Al": [2.38, 2.38, 2.38, 2.38], "Sc": [2.99]}, "guest_Voronoi_volume_A3": 16.3, "largest_move_of_the_host_A": 0.13, "guest_Bader_charge_e": -2.54}}], "at_the_interface": [{"form": "off its site, 1.5 Å from the plane, with one Sc site left empty 1.8 Å away", "such_places_per_nm2": 0.86, "r²SCAN": {"site_without_the_guest": {"neighbours": "1 N at a mean 2.10 Å and 10 Al at a mean 3.07 Å", "Voronoi_volume_A3": 19.0}, "guest_off_that_site_A": 1.84, "guest_to_neighbours_A": {"Al": [2.35, 2.35, 2.46, 2.62], "Sc": [2.7], "N": [3.14, 3.2, 3.42, 3.92]}, "guest_Voronoi_volume_A3": 18.3, "largest_move_of_the_host_A": 0.34, "segregation_energy_eV": -1.87}}, {"form": "in place of Sc, 0.8 Å from the plane", "such_places_per_nm2": 0.86, "r²SCAN": {"site_without_the_guest": {"neighbours": "1 N at a mean 2.09 Å and 10 Al at a mean 3.07 Å", "Voronoi_volume_A3": 19.0}, "guest_off_that_site_A": 0.97, "guest_to_neighbours_A": {"N": [1.89], "Al": [2.44, 2.51, 2.8, 2.83]}, "guest_Voronoi_volume_A3": 17.6, "largest_move_of_the_host_A": 0.29, "guest_Bader_charge_e": -0.98, "segregation_energy_eV": -1.27}}, {"form": "in place of Sc, 0.8 Å from the plane", "such_places_per_nm2": 0.86, "r²SCAN": {"site_without_the_guest": {"neighbours": "1 N at a mean 2.09 Å and 10 Al at a mean 3.07 Å", "Voronoi_volume_A3": 19.0}, "guest_off_that_site_A": 0.94, "guest_to_neighbours_A": {"N": [1.89], "Al": [2.44, 2.53, 2.79, 2.86]}, "guest_Voronoi_volume_A3": 17.6, "largest_move_of_the_host_A": 0.28, "guest_Bader_charge_e": -0.97, "segregation_energy_eV": -1.24}}, {"form": "in place of Sc, 2.2 Å from the plane", "such_places_per_nm2": 0.86, "r²SCAN": {"site_without_the_guest": {"neighbours": "12 Al at a mean 2.99 Å and 5 Sc at a mean 4.09 Å", "Voronoi_volume_A3": 18.6}, "guest_off_that_site_A": 1.39, "guest_to_neighbours_A": {"Al": [2.43, 2.49, 2.51, 2.62, 2.8], "Sc": [2.58]}, "guest_Voronoi_volume_A3": 18.6, "largest_move_of_the_host_A": 0.33, "guest_Bader_charge_e": -2.19, "segregation_energy_eV": -1.17}}, {"form": "in place of Sc, 2.3 Å from the plane", "such_places_per_nm2": 0.86, "r²SCAN": {"site_without_the_guest": {"neighbours": "11 Al at a mean 2.93 Å and 5 Sc at a mean 4.09 Å", "Voronoi_volume_A3": 18.6}, "guest_off_that_site_A": 1.36, "guest_to_neighbours_A": {"Al": [2.42, 2.49, 2.52, 2.6, 2.83], "Sc": [2.58]}, "guest_Voronoi_volume_A3": 18.6, "largest_move_of_the_host_A": 0.31, "guest_Bader_charge_e": -2.19, "segregation_energy_eV": -1.17}}, {"form": "in place of Sc, 2.3 Å from the plane (the tightest site)", "such_places_per_nm2": 0.86, "r²SCAN": {"site_without_the_guest": {"neighbours": "12 Al at a mean 2.98 Å and 5 Sc at a mean 4.08 Å", "Voronoi_volume_A3": 18.6}, "guest_off_that_site_A": 1.36, "guest_to_neighbours_A": {"Al": [2.42, 2.48, 2.52, 2.6, 2.84], "Sc": [2.58]}, "guest_Voronoi_volume_A3": 18.5, "largest_move_of_the_host_A": 0.3, "guest_Bader_charge_e": -2.2, "segregation_energy_eV": -1.14}}, {"form": "in place of Sc, 0.7 Å from the plane (the roomiest site)", "such_places_per_nm2": 0.86, "r²SCAN": {"site_without_the_guest": {"neighbours": "1 N at a mean 2.19 Å", "Voronoi_volume_A3": 22.9}, "guest_off_that_site_A": 0.82, "guest_to_neighbours_A": {"N": [1.88], "Al": [2.49, 2.72, 2.96]}, "guest_Voronoi_volume_A3": 21.0, "largest_move_of_the_host_A": 0.43, "guest_Bader_charge_e": -0.74, "segregation_energy_eV": -0.95}}], "lowest_form": {"segregation_energy_eV": {"r²SCAN": -1.87, "PBEsol": -1.51, "RPBE": -1.51}, "agreement": "The methods agree on the sign. In r²SCAN, PBEsol and RPBE the interface binds the guest. They span 0.36 eV, or 19% of the largest."}, "cohesion": {"method": "The cell is parted between its two materials by 13 Å of vacuum, with a dipole correction, and relaxed. The change in the work of separation is the guest's energy on the faces less that in its lowest form at the interface (Rice and Wang's measure), so a positive one strengthens it and a negative one embrittles it. This is ideal brittle parting, with no plasticity, and it matters only as far as the guest gathers there. r²SCAN relaxed 4 of the potential's forms on the faces. The two materials stay joined at the cell's second interface.", "lab_check": "This sort missed its lab check, of the sign of a guest's effect on adhesion. With the guest in the lowest form that counted on either face, r²SCAN (in some cases r²SCAN+rVV10) had the right sign in 12 of 13 cases where it lowers a measured adhesion, and in 6 of 11 where it raises one (3 of 11 before we found values on oxides' faces unsound, and stopped counting them). With the guest kept on the wire's face those were 9 of 13 and 9 of 11. Most of the measurements are loose, and a bare face can be far more reactive than a real one.", "doubts": ["Some of these results are doubtful; see the notes after them."], "with_the_guest_on_the_face_of_the_wire": {"form": "0.4 Å beyond the outermost plane of the face of Al3Sc, with one Sc site left empty 3.1 Å away", "r²SCAN": {"site_without_the_guest": {"neighbours": "8 Al at a mean 2.94 Å"}, "guest_off_that_site_A": 3.13, "guest_to_neighbours_A": {"Al": [2.35, 2.4, 2.51], "Sc": [2.76, 2.92]}, "largest_move_of_the_host_A": 0.34, "change_in_work_function_eV": 0.19, "segregation_energy_eV": -3.32}, "change_in_work_of_separation_eV_per_guest": {"r²SCAN": -1.45, "PBEsol": -1.45, "RPBE": -1.36}, "at_this_coverage": {"r²SCAN": {"J_m2": -0.2, "percent_of_the_clean_work": -5.7}}, "agreement": "The methods agree on the sign. In r²SCAN, PBEsol and RPBE it lowers the work of this parting, which may not be the easiest. They span 0.09 eV, or 6% of the largest."}, "with_the_guest_on_the_face_of_the_other_material": "No form there counted, so there's no value, though that parting may be the easier one.", "notes_on_the_results": {"doubts": ["In r²SCAN, PBEsol and RPBE, on the faces, the cell without the guest is magnetic, and the guest can change its moments.", "The clean Al3Sc parts more easily within itself, so this isn't where the joint would break, and its own atoms may also gain by staying on the other face.", "So its faces are metastable, and the value of a guest that disturbs them is unsure by up to about 0.4 eV."]}}, "structure": {"about": "The lowest form at the interface, relaxed in r²SCAN, in Å, from the guest outwards. The interface is normal to z.", "cell": [[11.558, 0.0, 0.0], [-5.779, 10.01, 0.0], [0.436, -1.821, 26.687]], "atoms": "P 0.00 0.00 0.00; Al -1.80 1.37 0.63; Al 1.26 -0.56 -1.91; Al 1.43 1.95 0.48; Al -0.39 1.90 -1.76; Sc -1.98 -0.56 -1.74; Al 0.28 0.51 2.96; N -1.53 1.08 2.51; N 0.78 -1.26 2.83; Al -2.17 -2.32 0.53; N 1.61 1.84 2.39; Al -0.40 -3.02 -1.68; Al 2.71 1.76 -1.83; N -2.30 -2.02 2.44; Al -0.53 -2.54 3.02; Sc 3.99 -0.55 0.05; Al -2.79 -0.24 3.00; Al -0.66 4.01 0.59; Al 2.42 -2.91 -1.85; Al -3.32 1.97 -1.75; Al 2.55 -1.77 2.92; Al -0.39 -1.39 -4.12; N 3.87 -0.50 2.24; Sc 1.06 1.13 -4.23; Al -0.31 -4.54 0.52; Al -1.93 2.87 3.04; Al -4.59 0.45 0.48; Al 3.40 1.26 2.92; Al -1.84 1.08 -4.14; Sc 1.07 4.33 -1.75; Al 1.21 3.62 3.00; N -0.57 4.13 2.51; N 0.29 0.60 4.92; N -0.12 -4.33 2.44; Al -3.42 -3.12 -1.85; Al -3.58 3.45 0.56; Al 3.29 -3.80 0.45; Al -1.88 4.40 -1.81; Al 2.55 -1.37 -4.23; N -4.55 0.29 2.43; N 3.00 -3.59 2.35; Al -4.97 -0.75 -1.87; Al 0.79 -1.28 5.21; Al -0.39 3.60 -4.17; Al -3.33 -1.43 -4.18; N -3.70 3.39 2.48; N -0.61 -2.60 4.92; N -2.79 -0.25 4.92; Al -1.46 1.05 5.46; Al -3.65 -3.31 3.00; Al 1.02 -3.88 -4.18; N 2.64 -1.81 4.86; Al 3.96 1.04 -4.24; Al 1.65 -4.82 2.97; Al 1.67 1.81 5.41; Sc -1.86 -3.91 -4.16; N -1.91 2.85 4.95; Al 2.51 3.57 -4.18; N 3.42 1.27 4.83; N 1.23 3.61 4.89; Al -5.03 2.09 2.97; Al -2.35 -2.06 5.44; Al 5.21 -3.04 -1.99; Sc -4.70 1.07 -4.22; Al 5.63 -0.98 2.92; Al -3.31 3.59 -4.18; Al -0.42 0.26 -6.56; Al 3.89 -0.51 5.42; Al -6.16 1.76 -1.96; Sc -4.73 4.48 -1.82; Al -0.54 4.14 5.41; Al 4.79 -4.07 2.97; N -3.68 -3.32 4.89; Al 5.34 -1.42 -4.24; Al -0.12 -4.35 5.44; Sc 3.88 -3.94 -4.24; Sc 6.44 -2.69 0.42; Sc 1.02 -2.23 -6.56; Al 2.47 0.28 -6.60; N 1.66 -4.83 4.87; Al -4.58 0.28 5.40; Al 3.01 -3.57 5.43; N 6.13 -2.79 2.48; Al -1.86 -2.23 -6.56; Al 1.03 2.79 -6.58; N -5.01 2.08 4.88; Sc -1.86 2.77 -6.53; Al -3.30 0.26 -6.58; Al -3.70 3.38 5.41; N 0.79 -1.31 7.23; N 5.66 -0.99 4.84; Sc -7.08 2.70 0.42; N -1.45 1.04 7.46; N -6.82 2.58 2.48; N 1.71 1.80 7.31; Al 0.44 0.47 7.77; N 4.77 -4.09 4.88; N -2.37 -2.08 7.33; Al 3.92 -2.23 -6.60; Sc 3.91 2.78 -6.60; Al -0.56 -2.55 7.83; Al -6.18 3.58 -4.22; N 3.89 -0.50 7.32; Al -2.86 -0.32 7.80; N -0.53 4.14 7.31; Al 2.55 -1.79 7.84; Al -0.41 5.28 -6.58; Al 5.37 0.27 -6.59; N -0.11 -4.36 7.34; Al -1.91 2.94 7.80; Al -4.75 2.78 -6.58; Al 6.10 -2.79 5.39; N -4.59 0.28 7.30; N 3.00 -3.59 7.33; Al 3.48 1.29 7.89; Al 1.24 3.58 7.86; Al 2.47 5.28 -6.56; N -3.69 3.39 7.31; Al 6.79 -3.91 -4.21; Al -7.57 4.37 -1.83; Al -7.23 4.39 3.00; Al 1.03 -0.54 -8.95; Al -6.80 2.56 5.39; Al -3.33 5.27 -6.58; Al -0.42 1.96 -8.93; Sc -1.86 -0.55 -8.96; Al -3.69 -3.36 7.88; Al 1.65 -4.84 7.89; Al -0.42 -3.05 -8.95; Al 2.47 1.96 -8.96; Al -5.01 2.08 7.85; N 0.37 0.49 9.70; Al -3.31 1.95 -8.94; Al 5.65 -1.02 7.86; Al 8.41 -4.91 0.56; Sc 6.82 -2.23 -6.61; N -7.23 4.37 4.90; Al 2.45 -3.05 -8.95; Al -1.44 1.03 9.64; Sc 3.91 -0.54 -8.97; N 6.11 -2.80 7.31; Al -3.30 -3.04 -8.95; Sc 1.02 4.48 -8.96; Al 4.79 -4.09 7.86; N 8.32 -5.12 2.50; N -0.60 -2.56 9.75; N -2.81 -0.27 9.70; Al -4.75 -0.55 -8.96; Al -1.88 4.46 -8.94; N 2.56 -1.80 9.76; N -1.88 2.86 9.71; N -6.78 2.57 7.30; N 1.25 3.54 9.76; Al 0.75 -1.31 10.36; Al -6.20 5.28 -6.57; N 3.50 1.28 9.82; Al 1.69 1.76 10.38; Al -2.36 -2.05 10.37; Al 5.35 -3.04 -8.96; N -3.69 -3.38 9.82; Al -6.20 1.95 -8.96; N 1.65 -4.84 9.82; Al 3.90 -0.54 10.36; Sc -4.77 4.46 -8.96; N -4.97 2.09 9.75; Al -0.51 4.09 10.36; Al 8.33 -5.11 5.42; Al -0.17 -4.35 10.36; Al -4.55 0.30 10.35; N 5.68 -1.02 9.76; N -1.44 -5.65 9.74; Al 3.03 -3.58 10.36; Sc 1.04 1.16 -11.30; Al -0.42 -1.35 -11.36; Al -3.65 3.36 10.38; Al -1.86 1.13 -11.31; Al -7.23 4.36 7.85; N 4.79 -4.11 9.76; Al 2.46 -1.35 -11.34; Al -3.30 -1.36 -11.34; Al -0.44 3.66 -11.30; Al 1.00 -3.88 -11.34; Al 3.90 1.13 -11.35; Sc -1.88 -3.86 -11.30; Al 2.44 3.67 -11.34; N 8.33 -5.13 7.33; Sc -4.76 1.11 -11.30; Al -3.34 3.63 -11.30; Al 6.10 -2.81 10.35; Sc 3.87 -3.85 -11.30; Al -7.65 4.47 -8.95; Al 5.33 -1.36 -11.35; Al -6.73 2.61 10.36; Al 0.04 -1.47 12.97; Al 1.40 1.04 13.00; Sc -1.45 1.00 13.09; Al 2.88 -1.48 12.90; Al -2.85 -1.49 13.00; Al -6.21 3.63 -11.36; Al -0.05 3.53 12.97; Al -1.40 -4.01 12.93; Sc 1.47 -4.04 13.00; Al -4.35 0.95 12.97; Sc 4.27 1.01 13.00; Al 2.87 3.56 12.94; Al -2.91 3.46 13.00; Al 6.78 -3.86 -11.36; Al 4.32 -4.01 12.90; Al 5.78 -1.50 12.90; Al 8.36 -5.20 10.36; Al -5.82 3.47 12.94; Sc 7.24 -3.95 13.00"}, "run_times": ["relaxations with the learned potential PET-MAD, which propose the guest's sites, 3 runs (108 to 212 atoms): 86 to 665 s each on 16 vCPUs (AMD EPYC, Intel Xeon).", "r²SCAN relaxation, 11 runs (108 to 212 atoms): 79 to 818 s each on 8 vCPUs (AMD EPYC, AMD EPYC 9755, Intel Xeon).", "r²SCAN single point, with a search for lower electronic states, in the DFT code, 2 runs (108 atoms): 291 to 355 s each on 8 vCPUs (AMD EPYC, Intel Xeon).", "PBEsol stresses of the perfect crystal, for its lattice, in the DFT code (4 atoms): 5 s on 16 vCPUs (AMD EPYC).", "PBEsol single point, with a search for lower electronic states, in the DFT code, 2 runs (108 atoms): 114 to 137 s each on 8 vCPUs (AMD EPYC, Intel Xeon).", "RPBE stresses of the perfect crystal, for its lattice, in the DFT code (4 atoms): 5 s on 16 vCPUs (AMD EPYC).", "RPBE single point, with a search for lower electronic states, in the DFT code, 2 runs (108 atoms): 166 to 231 s each on 8 vCPUs (AMD EPYC, Intel Xeon).", "r²SCAN single point, with a search for lower electronic states, in the DFT code, 3 runs (212 atoms): 36 to 125 s each on one H100.", "r²SCAN single point, with a search for lower electronic states, in the DFT code, 7 runs (212 atoms): 775 to 2,276 s each on 16 vCPUs (AMD EPYC, Intel Xeon).", "PBEsol single point, with a search for lower electronic states, in the DFT code (212 atoms): 960 s on 16 vCPUs (Intel Xeon).", "PBEsol single point, with a search for lower electronic states, in the DFT code, 3 runs (212 atoms): 25 to 84 s each on one H100.", "RPBE single point, with a search for lower electronic states, in the DFT code (212 atoms): 340 s on 16 vCPUs (AMD EPYC).", "RPBE single point, with a search for lower electronic states, in the DFT code, 3 runs (212 atoms): 24 to 97 s each on one H100.", "r²SCAN relaxation, 3 runs (212 atoms): 35 to 37 s each on one H100.", "r²SCAN relaxation, 5 runs (212 atoms): 793 to 2,460 s each on 16 vCPUs (AMD EPYC, AMD EPYC 9755, Intel Xeon)."]}